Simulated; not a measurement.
{"title": "H₂O replacing OSi(CH₃)₃ on (*O)₃Si(OSi(CH₃)₃), on amorphous SiO₂ with 2.1 OSiMe₃ and 2.1 OH per nm², at site 1", "sort": "exchange of an end group", "process": "chemical etching, by neutral molecules or atoms in a vacuum, with no ions, light or solvent", "equation": "(*O)₃Si(OSi(CH₃)₃) + H₂O(g) → (*O)₃Si(OH) + Si(CH₃)₃(OH)(g)", "notation": "A star marks an atom that is bound to the rest of the solid, a dot a dangling bond, and (g) one molecule or atom in the gas.", "surface": "amorphous SiO₂ with 2.1 OSiMe₃ and 2.1 OH per nm². The values are those of this slab's site 1 alone, and a glass's other sites can differ widely, even with the same formula.", "molecules": ["H₂O, water"], "series": [{"series": "A molecule breaks one of a surface atom's bonds (the proton's relay: none; the surface: amorphous SiO₂ with 2.1 OSiMe₃ and 2.1 OH per nm²; the site: 1; the bond: to OSi(CH₃)₃; the atom's end groups: (OSi(CH₃)₃); the atom's bonds to the solid: 3)", "what_changes": "the etchant", "here": "H₂O"}], "method": {"slab": "The slab was cut from a glass that the learned potential PET-MAD-S 1.6 quenched from the melt, and that r²SCAN+rVV10 relaxed to zero stress. Its lower part is held, and the cut bonds there are capped with H or OH. That potential chose which silanols to condense, and annealed the top, and r²SCAN+rVV10 then chose among several forms. SiMe₃ took the place of H in half of the silanols. For this record DFT relaxed all but the 34 held atoms of the slab's 137 (Si₃₂C₉H₃₆O₆₀), in a periodic cell of 12.05 by 12.04 Å at 91° (1.45 nm²) that is 30 Å high. The cell's sides and the held atoms' places were set beforehand, with our DFT code, another plane-wave PAW code.", "dft": "Plane-wave PAW DFT in VASP 6.6.1, with a cutoff of 500 eV, the Γ point alone, Gaussian smearing of 0.01 eV and a dipole correction. Each gas is one molecule in a box, at the same cutoff. The PAW datasets are VASP's C_GW_new, H_GW, O_GW_new and Si, whose projectors are applied in real space on slabs. Structures were converged on r²SCAN+rVV10's own forces, to 0.03 eV/Å unless a doubt says otherwise, by our optimiser, in which a learned potential only chooses the next point. Each energy is then a single point from a fresh start, with its total moment held at a whole number. Where a closed shell on a slab had orbitals that polarise easily, or a narrow gap, a start with opposed moments was tried too, and a triplet if that won, if the gap was narrow or, in r²SCAN+rVV10, if one atom had filled and empty levels close together. A molecule with a small gap was tried at other total moments. Other methods began from r²SCAN+rVV10's moments, and on a slab kept an open shell's total. The lowest state is given, and that search can miss a lower one. The values in HSE06-D3(BJ), rev-vdW-DF2 and RPBE are such single points on r²SCAN+rVV10's structures, and not those methods' own minima or saddles. RPBE has no dispersion term, so can put a state that dispersion binds, as it does a large adsorbed molecule, far too high. Short launches in RPBE start each run, seed its spins, and print the charges of r²SCAN+rVV10's orbitals, which they then hold still. Their energies and forces, of which VASP can warn, aren't used. HSE06's exact exchange is on VASP's coarser grid (PRECFOCK = Fast), which by an estimate puts about 1% of such cases off by 0.02 to 0.05 eV, or over 10% of a small value.", "search": "Paths were searched with the potential PET-MAD (PET-MAD-S 1.6, learned from r²SCAN without spin), with D3(BJ) added. From 1 choice of reacting atoms it relaxed 112 poses with the bonds half made, tried to climb from 16 of them to saddles, and drove the bonds from 10 other starts, and found 26 paths, repeats included. 7 of the lowest paths were then tried in DFT. The record gives one that runs downhill from the gas if there is one, and otherwise the lowest, preferring those without side reactions. Each saddle has a negative curvature in DFT, and was followed down on both sides. A lower path, or another reaction altogether, may exist. Any barrier between the gas and the path's start wasn't searched for in DFT. Beside those counts, a second search from 37 new starts, with another learned potential, offered DFT two further paths. The lowest product was also sought by a second search, from new starts.", "clusters": "A value “on a cluster” is the slab's in HSE06-D3(BJ), plus the named method's less HSE06-D3(BJ)'s on C3H14O5Si2, which is cut from each structure around the reacting atoms, with H on its 3 cut bonds. A gas is its own cluster. Those runs are PySCF's, all-electron and scalar-relativistic (X2C), with density fitting and no counterpoise correction. The functionals are in x2c-TZVPPall with added diffuse functions, and the VV10 and rVV10 terms are evaluated on densities that were converged without them. CCSD(T) is on restricted Hartree–Fock orbitals in x2c-TZVPPall, with a frozen core, and without the empty natural orbitals that MP2 and HSE06 hardly fill. MP2 adds those orbitals and the step to x2c-QZVPPall with diffuse functions, without extrapolating. Whatever the cluster leaves out, such as most of a molecule's binding by dispersion, stays the hybrid's. As a test of the cut, the change from r²SCAN+rVV10 to HSE06-D3(BJ) in the barrier differs by 0.07 eV between cluster and slab, or 6% of that value. In six steps of deposition, ωB97M-V's values on a cluster lay a mean 0.07 eV (6%) from its values on the whole slab in our DFT code, mostly binding more, and 0.19 eV (25%) for one adsorption.", "zero_point_terms": "They are harmonic, from the vibrations of 9 atoms at and around the reacting bonds, with all the others held. DFT's are from central differences of 0.03 Å, which soften the turning of an X–H, so that a free H₂'s or HF's reads up to about 200i cm⁻¹. None is given for a value whose free molecule isn't wholly among those atoms."}, "known_errors": ["Where 17 saddles from the same search were set against experiments, mostly for small molecules on silicon and metals, r²SCAN+rVV10's energy from the gas was off by 0.38 eV on average (70% of their mean size), and too low in 16. Against seven measured activation energies of eliminations from silanes, halodisilanes and germanes in the gas, r²SCAN+rVV10 with zero-point terms was off by 0.18 eV on average (8%), and missed our mark on the changes between like reactions (0.28 eV off, or about 100% of their mean size). On those molecules ωB97M-V (7%) and CCSD(T) (5%) met our marks. The highest step of one atom's removal didn't predict the measured activation energies of eight whole etches of Si and SiO₂, and missed our mark. Three of those, all by halogens or their atoms, had a stage for which no path to a stable product was found, and the other five were off by 0.8 eV on average (about 80%). These checks, and any counts of repeated searches, are from calculations in our DFT code, another code. The quickest 26 of 28 steps that were searched afresh in both codes had the same sort of outcome, though in one a search found only a part of the path. Their r²SCAN+rVV10 barriers and other energies differed by a mean 0.018 eV (under 2%), and by at most 0.05 eV but for two reaction energies (0.13 and 0.28 eV), whose searches probably found different products. The other 2 weren't compared.", "In a random 44 steps with a whole barrier, a harder search from another seed moved that by a mean 0.04 eV (3%), and lowered no highest saddle by over 0.05 eV, but in two it found only a barrier 0.3 or 0.5 eV (5 or 48%) higher. Of eight with a partial or stray path, it lowered one by 1.05 eV (75% of those barriers' mean). Of 11 with no barrier, it gave a saddle in one. ", "Energies are electronic ones, extrapolated to no smearing, with no zero-point, thermal or entropy terms and no spin–orbit coupling. They hold for this slab and coverage, and the slab's size wasn't varied for this case."], "doubts": ["This is one patch of 1.5 nm² of one glass, whose sites differ from each other and from other patches'. It has strained small rings, and hollows about 5 Å deep."], "reacting_bonds": {"mechanism_searched": "The reacting Si atom gains OH, and the O atom from which it parts gains H.", "site_and_mechanism": "directly", "bonds_to_form": ["Si79–O138", "O96–H139"], "bonds_to_break": ["O138–H139", "Si79–O96"]}, "outcome": "One saddle was found on the path.", "values": [{"quantity": "barrier", "definition": "The energy of the saddle less that of the adsorbed complex. The path itself starts 0.14 eV above the latter, and no barrier between those two was calculated.", "eV": {"r²SCAN+rVV10": 1.24, "CCSD(T) on a cluster": 1.37, "HSE06-D3(BJ)": 1.27, "rev-vdW-DF2": 1.17, "RPBE": 1.18, "ωB97M-V on a cluster": 1.28}, "agreement": "The slab's 3 methods with dispersion span 0.10 eV, or 8% of r²SCAN+rVV10's value.", "zero_point_term_to_add_eV": {"r²SCAN+rVV10": -0.08}}, {"quantity": "saddle's energy from the gas", "definition": "The energy of the saddle less that of the reactants apart. It's negative where the saddle lies below the gas's level.", "eV": {"r²SCAN+rVV10": 0.83, "CCSD(T) on a cluster": 1.09, "HSE06-D3(BJ)": 0.96, "rev-vdW-DF2": 0.82, "RPBE": 1.33, "ωB97M-V on a cluster": 0.98}, "agreement": "The slab's 3 methods with dispersion agree on the sign, and span 0.14 eV, or 17% of r²SCAN+rVV10's value. RPBE, without dispersion, has the same sign as r²SCAN+rVV10.", "zero_point_term_to_add_eV": {"r²SCAN+rVV10": 0.0}}, {"quantity": "reverse barrier", "definition": "The energy of the saddle less that of the path's end.", "eV": {"r²SCAN+rVV10": 1.1, "CCSD(T) on a cluster": 1.25, "HSE06-D3(BJ)": 1.16, "rev-vdW-DF2": 1.04, "RPBE": 1.39, "ωB97M-V on a cluster": 1.18}, "agreement": "The slab's 3 methods with dispersion span 0.12 eV, or 11% of r²SCAN+rVV10's value.", "zero_point_term_to_add_eV": {"r²SCAN+rVV10": -0.1}}, {"quantity": "largest rise", "definition": "Each method's own largest rise from one state to a later one, between the reactants and the products, among the states that it calculated. In r²SCAN+rVV10 it's from the adsorbed complex to the saddle.", "eV": {"r²SCAN+rVV10": 1.24, "CCSD(T) on a cluster": 1.37, "HSE06-D3(BJ)": 1.27, "rev-vdW-DF2": 1.17, "RPBE": 1.33, "ωB97M-V on a cluster": 1.28}, "agreement": "The slab's 3 methods with dispersion span 0.10 eV, or 8% of r²SCAN+rVV10's value.", "zero_point_term_to_add_eV": {"r²SCAN+rVV10": -0.08}}, {"quantity": "adsorption energy", "definition": "The energy of the adsorbed complex less that of the reactants apart. It's negative where the gas binds, before it reacts. Only places near the reacting sites were searched.", "eV": {"r²SCAN+rVV10": -0.41, "CCSD(T) on a cluster": -0.29, "HSE06-D3(BJ)": -0.31, "rev-vdW-DF2": -0.34, "RPBE": 0.15, "ωB97M-V on a cluster": -0.31}, "agreement": "The slab's 3 methods with dispersion agree on the sign, and span 0.10 eV, or 24% of r²SCAN+rVV10's value. RPBE, without dispersion, has the opposite sign to r²SCAN+rVV10.", "zero_point_term_to_add_eV": {"r²SCAN+rVV10": 0.07}}, {"quantity": "reaction energy", "definition": "The energy of the products apart less that of the reactants apart. It's negative where the step releases energy. The surface after was relaxed from this path's end, and may not be in its lowest form.", "eV": {"r²SCAN+rVV10": 0.25, "CCSD(T) on a cluster": 0.37, "HSE06-D3(BJ)": 0.36, "rev-vdW-DF2": 0.25, "RPBE": -0.23, "ωB97M-V on a cluster": 0.35}, "agreement": "The slab's 3 methods with dispersion agree on the sign, and span 0.11 eV, or 44% of r²SCAN+rVV10's value. RPBE, without dispersion, has the opposite sign to r²SCAN+rVV10."}, {"quantity": "reaction energy before anything leaves", "definition": "The energy of the path's end less that of the reactants apart.", "eV": {"r²SCAN+rVV10": -0.27, "CCSD(T) on a cluster": -0.17, "HSE06-D3(BJ)": -0.2, "rev-vdW-DF2": -0.22, "RPBE": -0.06, "ωB97M-V on a cluster": -0.2}, "agreement": "The slab's 3 methods with dispersion agree on the sign, and span 0.07 eV, or 26% of r²SCAN+rVV10's value. RPBE, without dispersion, has the same sign as r²SCAN+rVV10.", "zero_point_term_to_add_eV": {"r²SCAN+rVV10": 0.1}}, {"quantity": "desorption energy of what leaves", "definition": "The energy of the products apart less that of the path's end. It includes the surface's relaxation afterwards, and no barrier to it was searched for.", "eV": {"r²SCAN+rVV10": 0.51, "CCSD(T) on a cluster": 0.54, "HSE06-D3(BJ)": 0.56, "rev-vdW-DF2": 0.47, "RPBE": -0.17, "ωB97M-V on a cluster": 0.55}, "agreement": "The slab's 3 methods with dispersion agree on the sign, and span 0.09 eV, or 18% of r²SCAN+rVV10's value. RPBE, without dispersion, has the opposite sign to r²SCAN+rVV10."}], "rate_constants": {"about": "log₁₀ of rates in s⁻¹ over one saddle at one site, by harmonic transition-state theory. Each takes its method's energies, and r²SCAN+rVV10's quantum vibrations of the atoms that the zero-point terms cover, with those under 50 cm⁻¹ raised to that. The spread is that of the methods with dispersion. It isn't the whole error, since tunnelling, other paths, anharmonic motion and the other atoms' entropy are left out. None is given where a barrier is too low for the theory, or from a molecule that the method binds by under 3kT. They haven't been checked against measurements, and aren't rates of growth or etching.", "tables": [{"of": "From the gas over the saddle. It's for a free site and an ideal gas at 1 Torr, and holds while adsorbed molecules mostly desorb again. None is given where they would mostly fill the site.", "rates": [{"celsius": 25, "log10_per_second": {"r²SCAN+rVV10": -11.7, "CCSD(T) on a cluster": -16.0, "HSE06-D3(BJ)": -13.8, "rev-vdW-DF2": -11.6, "RPBE": -20.1, "ωB97M-V on a cluster": -14.2}, "spread_in_decades": 4.4}, {"celsius": 250, "log10_per_second": {"r²SCAN+rVV10": -5.9, "CCSD(T) on a cluster": -8.4, "HSE06-D3(BJ)": -7.1, "rev-vdW-DF2": -5.8, "RPBE": -10.7, "ωB97M-V on a cluster": -7.3}, "spread_in_decades": 2.6}, {"celsius": 600, "log10_per_second": {"r²SCAN+rVV10": -2.7, "CCSD(T) on a cluster": -4.1, "HSE06-D3(BJ)": -3.4, "rev-vdW-DF2": -2.6, "RPBE": -5.5, "ωB97M-V on a cluster": -3.5}, "spread_in_decades": 1.5}]}, {"of": "From the adsorbed complex over the saddle. The molecule can desorb instead, so this doesn't rank gases by how readily they react.", "rates": [{"celsius": 25, "log10_per_second": {"r²SCAN+rVV10": -7.9, "CCSD(T) on a cluster": -10.2, "HSE06-D3(BJ)": -8.4, "rev-vdW-DF2": -6.7, "RPBE": null, "ωB97M-V on a cluster": -8.7}, "spread_in_decades": 3.5}, {"celsius": 250, "log10_per_second": {"r²SCAN+rVV10": 0.4, "CCSD(T) on a cluster": -0.9, "HSE06-D3(BJ)": 0.1, "rev-vdW-DF2": 1.1, "RPBE": null, "ωB97M-V on a cluster": -0.1}, "spread_in_decades": 2.0}, {"celsius": 600, "log10_per_second": {"r²SCAN+rVV10": 4.8, "CCSD(T) on a cluster": null, "HSE06-D3(BJ)": 4.6, "rev-vdW-DF2": 5.2, "RPBE": null, "ωB97M-V on a cluster": 4.5}}]}, {"of": "Backwards from the path's end over the saddle. The molecule can desorb instead, so this doesn't rank gases by how readily they react.", "rates": [{"celsius": 25, "log10_per_second": {"r²SCAN+rVV10": -4.5, "CCSD(T) on a cluster": -7.1, "HSE06-D3(BJ)": -5.4, "rev-vdW-DF2": -3.5, "RPBE": null, "ωB97M-V on a cluster": -5.9}, "spread_in_decades": 3.6}, {"celsius": 250, "log10_per_second": {"r²SCAN+rVV10": 2.9, "CCSD(T) on a cluster": 1.4, "HSE06-D3(BJ)": 2.3, "rev-vdW-DF2": 3.4, "RPBE": null, "ωB97M-V on a cluster": 2.1}, "spread_in_decades": 2.0}, {"celsius": 600, "log10_per_second": {"r²SCAN+rVV10": 6.8, "CCSD(T) on a cluster": 5.9, "HSE06-D3(BJ)": 6.4, "rev-vdW-DF2": 7.1, "RPBE": null, "ωB97M-V on a cluster": 6.3}, "spread_in_decades": 1.2}]}]}, "notes": ["A separate search over sites and conformers found no product of this equation alone that lies more than 0.05 eV below this path's."], "states": {"about": "All of these are r²SCAN+rVV10's, unless a key names another method. An atom's number is its place in the cell, and a bonded neighbour is any atom within about 1.3 times the sum of the covalent radii, which at a saddle can be a mere contact. Energies count from the surface before the step, with any arriving gas far away. An imaginary wavenumber is from DFT's curvature along a direction that the optimiser's model gave, so its size is roughly a lower limit. Stiff vibrations are the harmonic ones above 1300 cm⁻¹, of the atoms around the reacting bonds alone. A slab's gap and edges are those of the whole thin slab at its k-points, surface states and underside included, so they aren't the material's own. Where a molecule has no bound empty level, its LUMO is a state of its box. The dipole is the whole cell's, and is positive where its positive end is on top. Bader's charges are from VASP's smooth valence density, in basins that critic2 found, and in tests lay up to 0.23 e from those of our DFT code (about 6% of Si's, and 10% of H's). ", "in_order": [{"state": "the surface before the step", "is": "a minimum", "lengths_Å": {"Si79–O96": 1.59}, "bonded_neighbours_Å": {"Si79": "O96 1.59, O70 1.61, O80 1.65, O68 1.65", "O96": "Si79 1.59, Si97 1.66"}, "bader_charges_e": {"Si79": 3.23, "O96": -1.63}, "gap_eV": {"r²SCAN+rVV10": 5.6, "HSE06-D3(BJ)": 6.5}, "band_edges_from_the_vacuum_eV": {"r²SCAN+rVV10": {"highest_filled": -7.0, "lowest_empty": -1.4}, "HSE06-D3(BJ)": {"highest_filled": -7.68, "lowest_empty": -1.18}}, "dipole_e_Å": -0.09, "angles_deg": {"Si79–O96–Si97": 143}}, {"state": "the arriving gas", "is": "a molecule of H₂O", "lengths_Å": {"O138–H139": 0.96}, "stiff_vibrations_per_cm": [1629, 3778, 3882], "bonded_neighbours_Å": {"O138": "H139 0.96, H140 0.96", "H139": "O138 0.96"}, "bader_charges_e": {"O138": -1.25, "H139": 0.62}, "homo_lumo_gap_eV": {"r²SCAN+rVV10": 7.19, "HSE06-D3(BJ)": 7.95}}, {"state": "the adsorbed complex", "is": "a minimum off the path, the lowest that was found with the gas whole, which may lie at another site", "energy_eV": -0.41, "lengths_Å": {"O138–H139": 0.96, "H140–O110": 1.98, "H140–Si71": 2.93}, "stiff_vibrations_per_cm": [1626, 3668, 3807], "bonded_neighbours_Å": {"Si71": "O110 1.61, O65 1.61, O78 1.62, O66 1.65", "O110": "Si71 1.61, Si111 1.68", "O138": "H139 0.96, H140 0.97", "H139": "O138 0.96", "H140": "O138 0.97"}, "bader_charges_e": {"Si71": 3.25, "O110": -1.63, "O138": -1.29, "H139": 0.62, "H140": 0.66, "sum over the atoms from the gas": -0.01}, "gap_eV": {"r²SCAN+rVV10": 5.55, "HSE06-D3(BJ)": 6.46}, "dipole_e_Å": -0.12}, {"state": "the path's start", "is": "a minimum", "energy_eV": -0.27, "lengths_Å": {"Si79–O138": 3.33, "O96–H139": 1.85, "O138–H139": 0.97, "Si79–O96": 1.62}}, {"state": "the saddle", "is": "a saddle", "energy_eV": 0.83, "lengths_Å": {"Si79–O138": 1.81, "O96–H139": 1.27, "O138–H139": 1.16, "Si79–O96": 1.83}, "angles_deg": {"H139–O138–Si79": 80, "O96–Si79–O138": 74, "O138–H139–O96": 129, "Si79–O96–H139": 77}, "imaginary_wavenumber_per_cm": 868, "stiff_vibrations_per_cm": [1329, 1977, 3671], "bonded_neighbours_Å": {"Si79": "O70 1.63, O80 1.65, O68 1.73, O138 1.81, O96 1.83", "O96": "Si97 1.67, Si79 1.83", "O138": "H140 0.97, H139 1.16, Si79 1.81", "H139": "O138 1.16"}, "bader_charges_e": {"Si79": 3.24, "O96": -1.57, "O138": -1.4, "H139": 0.66}, "gap_eV": {"r²SCAN+rVV10": 5.51, "HSE06-D3(BJ)": 6.43}, "dipole_e_Å": 0.03}, {"state": "the path's end", "is": "a minimum", "energy_eV": -0.27, "lengths_Å": {"Si79–O138": 1.62, "O96–H139": 0.96, "O138–H139": 2.05, "Si79–O96": 3.45}, "stiff_vibrations_per_cm": [3520, 3727], "bonded_neighbours_Å": {"Si79": "O70 1.61, O138 1.62, O80 1.64, O68 1.65", "O96": "H139 0.96, Si97 1.66", "O138": "H140 0.98, Si79 1.62", "H139": "O96 0.96"}, "bader_charges_e": {"Si79": 3.22, "O96": -1.48, "O138": -1.5, "H139": 0.65}, "gap_eV": {"r²SCAN+rVV10": 4.9, "HSE06-D3(BJ)": 5.83}, "dipole_e_Å": -0.37}, {"state": "the surface after the step", "is": "a minimum", "lengths_Å": {"Si79–O138": 1.61}, "stiff_vibrations_per_cm": [3601], "bonded_neighbours_Å": {"Si79": "O138 1.61, O70 1.62, O80 1.64, O68 1.66", "O138": "H140 0.97, Si79 1.61"}, "bader_charges_e": {"Si79": 3.23, "O138": -1.49}, "gap_eV": {"r²SCAN+rVV10": 5.59, "HSE06-D3(BJ)": 6.48}, "band_edges_from_the_vacuum_eV": {"r²SCAN+rVV10": {"highest_filled": -7.23, "lowest_empty": -1.64}, "HSE06-D3(BJ)": {"highest_filled": -7.89, "lowest_empty": -1.41}}, "dipole_e_Å": -0.28}, {"state": "the leaving gas", "is": "a molecule of SiC₃H₁₀O", "lengths_Å": {"O96–H139": 0.96}, "stiff_vibrations_per_cm": [3851], "bonded_neighbours_Å": {"O96": "H139 0.96, Si97 1.66", "H139": "O96 0.96"}, "bader_charges_e": {"O96": -1.45, "H139": 0.63}, "homo_lumo_gap_eV": {"r²SCAN+rVV10": 6.55, "HSE06-D3(BJ)": 6.94}}]}, "structures": {"about": "Positions in Å of the reacting groups and the atoms that hold them, with the vacuum along +z. The minima and saddles are r²SCAN+rVV10's. The slab is periodic in its plane, so two bonded atoms may be printed a cell apart.", "the path's start": "O68 11.69 6.15 13.39; O70 9.71 7.15 14.87; Si79 11.21 6.61 14.91; O80 12.20 7.81 15.44; O96 11.38 5.34 15.89; Si97 11.36 5.17 17.57; C98 10.11 3.86 17.94; H99 10.27 2.95 17.35; H100 10.15 3.58 19.00; H101 9.11 4.23 17.72; C102 13.10 4.72 18.05; H103 13.44 3.83 17.51; H104 13.79 5.54 17.81; H105 13.18 4.52 19.12; C106 10.84 6.79 18.33; H107 9.84 7.08 17.99; H108 10.81 6.70 19.42; H109 11.53 7.60 18.07; O138 9.48 3.78 14.65; H139 10.32 4.10 15.02; H140 9.39 4.15 13.76", "the saddle": "O68 11.78 6.20 13.49; O70 9.74 7.04 14.63; Si79 11.24 6.58 15.09; O80 12.29 7.81 15.46; O96 10.79 6.45 16.86; Si97 10.60 7.57 18.08; C98 9.50 6.79 19.37; H99 8.51 6.59 18.96; H100 9.92 5.84 19.72; H101 9.39 7.45 20.24; C102 12.27 7.96 18.82; H103 12.74 7.06 19.21; H104 12.94 8.40 18.08; H105 12.18 8.67 19.65; C106 9.80 9.09 17.36; H107 8.84 8.83 16.90; H108 9.61 9.84 18.13; H109 10.43 9.55 16.59; O138 11.61 4.88 15.59; H139 11.15 5.28 16.58; H140 11.01 4.25 15.14", "the path's end": "O68 11.73 6.14 13.34; O70 9.71 7.13 14.69; Si79 11.22 6.58 14.85; O80 12.20 7.77 15.42; O96 9.81 6.71 18.00; Si97 9.98 8.24 18.59; C98 8.70 8.38 19.93; H99 7.71 8.12 19.54; H100 8.91 7.70 20.76; H101 8.64 9.40 20.34; C102 11.71 8.47 19.26; H103 11.94 7.72 20.01; H104 12.45 8.39 18.45; H105 11.84 9.45 19.72; C106 9.63 9.52 17.27; H107 8.62 9.40 16.88; H108 9.72 10.53 17.66; H109 10.33 9.42 16.43; O138 11.32 5.35 15.90; H139 10.56 6.30 17.54; H140 10.48 4.84 15.89"}, "run_times": ["search for the step's paths with the learned potential PET-MAD and D3(BJ) (140 atoms): 4,506 s on 16 vCPUs (AMD EPYC).", "starts for a second search with the learned potential PET-MAD and D3(BJ) (140 atoms): 677 s on 8 vCPUs (AMD EPYC).", "searches for saddles and their ends with a learned potential, and not DFT (140 atoms): 73 s on one shared H100.", "single points on a second search's paths with the learned potential PET-MAD and D3(BJ) (140 atoms): 372 s on 4 vCPUs (AMD EPYC).", "search for the lowest product with the learned potential PET-MAD and D3(BJ) (140 atoms): 449 s on 16 vCPUs (Intel Xeon).", "first guesses at the step's saddles with the learned potential PET-MAD and D3(BJ) (140 atoms): 768 s on 16 vCPUs (AMD EPYC).", "relaxations with a learned potential, and not DFT (125 atoms): 39 s on one shared H100.", "checks of the proposed structures with the learned potential PET-MAD and D3(BJ) (140 atoms): 151 s on 8 vCPUs (AMD EPYC).", "single points of a molecule or a capped cluster in HSE06-D3(BJ), ωB97M-V, r²SCAN+rVV10, in a triple-zeta basis, in PySCF, 7 runs (3 to 24 atoms): 12 to 414 s each on 8 vCPUs (AMD EPYC, Intel Xeon).", "CCSD(T) of a molecule or a capped cluster in a triple-zeta basis, with MP2 in a quadruple-zeta one, in PySCF, 4 runs (21 to 24 atoms): 639 to 1,715 s each on 16 vCPUs (AMD EPYC, Intel Xeon).", "CCSD(T) of a molecule or a capped cluster in a triple-zeta basis, with MP2 in a quadruple-zeta one, in PySCF, 3 runs (3 to 15 atoms): 6 to 95 s each on 8 vCPUs (AMD EPYC, Intel Xeon)."]}